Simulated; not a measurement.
{"film": "amorphous In–Ga–Zn oxide (In:Ga:Zn = 5:1:3)", "defect": "an oxygen vacancy", "method": "Plane-wave PAW DFT in VASP 6.6.1, with the potentials In_d, Ga_d_GW, Zn, O and H, at 450 eV, in a periodic amorphous cell of about 72 metal atoms, made self-consistent at the one k-point (¼, ¼, ¼). Each run begins with a rough one in PBEsol, which in a charged cell gives a BRMIX warning, as it starts from neutral atoms. Every run is a single point at a structure that r²SCAN relaxed in our DFT code, in a cell that a learned potential had quenched. A defect's structure is a minimum from a search about one site. It needn't be the lowest there, nor its charge the stable one. The cell has one defect for about 100 O, and a uniform background cancels any charge. Its O are matched to the perfect film's by the least movement, which also names any vacant site, and a distance from the defect is from the nearest of that site and its H. r²SCAN and LAK are meta-GGAs, and HSE06 is a screened hybrid. A shift is a core electron's binding energy, as XPS sees it, less its element's mean in the perfect cell. An initial-state shift has no hole, and is that of the depth of r²SCAN's 1s level, for the metals too. A shift with the hole comes from the cost in total energy of taking an electron from one atom's O 1s, In 3d, Ga 2p or Zn 2p shell and out of the cell, while the valence electrons relax, without spin, and the atoms and the other core electrons are held. That cost less the 1s level's depth is set against its mean over eight O, or two atoms of that metal, drawn at random from the perfect cell, and the difference is added to the initial-state shift. A defect's cell is aligned with the perfect one on the levels of the half of the atoms that lie furthest from the defect. The atoms described are any hydroxyl's O, the nearest metal to any H on metal and, where electrons are trapped, the nearby metal or pair of metals whose spheres gain most s electrons in r²SCAN. Beside an H, those must also match the metals that hold the electrons in our DFT code. If that leaves no O or no metal, the most changed one is added, which is that within 4 Å whose 1s level the defect moves most, up or down. In, Ga and Zn count as bonded to O within 2.65, 2.35 and 2.5 Å, and to H within 2.45, 2.2 and 2.25, and H to O within 1.3.", "film's_making": "The film is modelled by 6 cubic, periodic and stoichiometric cells of 168 atoms, with no surface and no hydrogen of their own. A learned potential cooled each from a melt, at 10 K/ps from 1,900 to 700 K, at no pressure. 2 more of this film's cells were dropped for beginning to crystallise. r²SCAN relaxed the cells to zero pressure, though a cube keeps a shear stress of about 1 GPa, and aged them: it put a vacancy (neutral, and +2) or a proton at each O, or a hydride beside each metal atom, relaxed, undid that and relaxed again, and kept any form that was over 0.04 eV lower with no O–O or metal–metal bond. A wider search can still find lower ones. A sputtered or ALD film isn't made so, and its structure may differ.", "known_errors": "An initial-state shift can have the wrong sign beside a defect: in our first 450 or so defects, r²SCAN's hole added 0.4 to 1.0 eV at a hydroxyl, and took 0.3 to 1.0 eV from a metal with trapped electrons, 0.2 ± 0.1 from a hydride's metal and 0.1 ± 0.2 from an O beside a vacancy. Beside a charged defect that was alone, with no free carriers, the shifts would be roughly 0.2 eV higher for each positive charge and lower for each negative one, which can be 100% of them, and that isn't added. The few drawn atoms leave the zero of the shifts with a hole unsure by about 0.04 eV, or 8% of a shift of 0.5 eV. In five defects' cells, a cutoff of 600 eV or four k-points moved r²SCAN's shifts by at most 0.01 eV, or 2% of their mean size. Between gases, such shifts were within about 5% of those of PySCF with all electrons, though each metal had only two or three gases. No larger cell was tried, and no second code has repeated a film.", "lab_check": "Against hydroxyls' measured O 1s shifts in eight crystalline hydroxides and oxyhydroxides, r²SCAN's were 14% (0.16 eV) off on average, mostly too small, which passes our bar of 25%. LAK's and HSE06's were 12% off. In amorphous InGaZnO₄, ZnGa₂O₄ and ZnAl₂O₄, seven separations of O 1s from a metal's line, less the same in that metal's own oxide, were 92% (0.23 eV) off in r²SCAN, which misses that bar, though the sources themselves scatter by 0.1 to 0.3 eV. The shifts of metal–metal bonds in GaSe and InSe had the right sign and were 33% too small, but are too few for a test. No shift at a vacancy or a hydride was checked.", "series": "XPS shifts: oxygen vacancies in amorphous In–Ga–Zn oxide (In:Ga:Zn = 5:1:3)", "cell": {"name": "cell 3, site 164", "atoms_with_no_defect": "In40 Ga8 Zn24 O96", "side_Å": 12.96, "film's_density_g/cm³": 6.31}, "charge": "0", "metals_about_the_vacant_site_in_the_perfect_film": "In3Ga", "atoms_within_4_Å_of_the_defect_or_described_below,_by_their_numbers_in_this_cell,_xyz_in_Å": "the vacant site: 0.00 0.00 0.00; In 5: 0.57 -1.35 1.35; In 21: -1.06 0.96 1.56; In 17: -1.66 -1.12 -1.20; O 131: -2.27 0.63 -0.25; O 165: -0.34 0.06 -2.54; Ga 45: 1.33 0.83 -2.07; O 132: -0.61 -2.59 -0.08; O 140: 0.16 2.62 1.07; O 90: 2.40 0.44 1.71; O 123: 2.50 1.51 -0.77; O 100: 2.31 -0.88 -1.86; O 72: -2.16 -0.83 2.20; O 146: 2.25 -2.26 0.53; O 129: 0.36 2.56 -2.22; In 39: 3.44 -0.39 0.02; In 10: 2.30 2.59 0.95; Zn 62: -0.11 3.60 -0.68; Zn 69: -1.45 1.88 -2.97; Zn 53: 2.23 -2.81 -1.41; O 111: -3.26 -2.12 0.19", "about_this_form": ["In r²SCAN this form's highest filled level lies over the conduction edge or within 0.3 eV of it, so in a larger cell the band may take its electrons."], "atoms": [{"line": "O 1s of atom 132", "is": "the most changed O within 4 Å", "neighbours_(and_how_many_O_each_metal_has)": "Zn at 1.97 Å (4 O), In at 2.13 Å (5 O), In at 2.22 Å (4 O), In at 2.35 Å (6 O)", "from_the_defect_Å": 2.66, "in_the_perfect_film": "Zn at 1.94 Å (4 O), In at 2.19 Å (6 O), In at 2.22 Å (6 O), In at 2.22 Å (6 O)", "moved_from_there_Å": 0.17, "initial-state_shift_in_r²SCAN_eV": 0.17, "of_which_the_change_from_the_perfect_film_eV": 0.33, "shift_with_the_hole_eV": {"r²SCAN": -0.13, "LAK": -0.16, "HSE06": -0.15}}, {"line": "In 3d of atom 5", "is": "a metal with a share of the trapped electrons", "neighbours": "O at 2.08, 2.22, 2.28 and 2.59 Å; nearest metal In at 2.84 Å", "from_the_defect_Å": 2.0, "in_the_perfect_film": "O at 2.09, 2.16, 2.20, 2.22, 2.22 and 2.23 Å; nearest metal In at 2.99 Å", "moved_from_there_Å": 0.19, "s_electrons_gained_in_r²SCAN": 0.23, "initial-state_shift_in_r²SCAN_eV": 0.37, "of_which_the_change_from_the_perfect_film_eV": 0.44, "shift_with_the_hole_eV": {"r²SCAN": -0.39, "LAK": -0.4, "HSE06": -0.47}}, {"line": "In 3d of atom 21", "is": "a metal with a share of the trapped electrons", "neighbours": "O at 2.11, 2.20, 2.20, 2.22 and 2.49 Å; nearest metal In at 2.84 Å", "from_the_defect_Å": 2.12, "in_the_perfect_film": "O at 2.09, 2.16, 2.16, 2.18 and 2.19 Å; nearest metal Zn at 2.99 Å", "moved_from_there_Å": 0.24, "s_electrons_gained_in_r²SCAN": 0.06, "initial-state_shift_in_r²SCAN_eV": 0.2, "of_which_the_change_from_the_perfect_film_eV": 0.04, "shift_with_the_hole_eV": {"r²SCAN": -0.35, "LAK": -0.4, "HSE06": -0.43}}], "other_atoms_within_4_Å": {"columns": "the atom (and its neighbours), its distance from the defect in Å, its initial-state shift in r²SCAN, and the change in that from the perfect film, in eV", "rows": ["In 17 (5 O, was 6 O) 2.33 0.38 0.15", "O 131 (In2Zn, was In3Zn) 2.37 -0.27 -0.08", "O 165 (InGaZn2) 2.56 0.19 0.28", "Ga 45 (5 O) 2.60 0.28 0.22", "O 140 (In2Zn2) 2.83 0.06 0.05", "O 90 (In3Ga, was In2Ga) 2.98 -0.17 -0.12", "O 123 (In2Ga) 3.02 -0.50 -0.21", "O 100 (In2GaZn) 3.09 -0.03 -0.07", "O 72 (In3Zn) 3.19 -0.21 -0.13", "O 146 (In2Zn2) 3.23 -0.03 0.16", "O 129 (InGaZn2) 3.41 0.27 -0.11", "In 39 (6 O) 3.46 -0.05 -0.12", "In 10 (6 O, was 5 O) 3.60 -0.26 -0.18", "Zn 62 (4 O) 3.66 0.14 -0.10", "Zn 69 (5 O) 3.80 -0.11 0.01", "Zn 53 (4 O) 3.85 -0.01 -0.03", "O 111 (In4) 3.89 -0.08 -0.18"]}, "initial-state_shifts_in_r²SCAN_of_the_cell's_95_O": {"mean_change_from_the_perfect_film_of_the_11_within_4_Å_eV": -0.01, "greatest_eV": {"here": 0.81, "at_the_same_sites_in_the_perfect_film": 0.79}, "number_over_+0.8_eV": {"here": 1, "at_the_same_sites_in_the_perfect_film": 0}}, "mean_seconds_for_one_hole_on_16_vCPUs,_with_the_last_two_starting_from_r²SCAN's_orbitals": {"the start in PBEsol": 246, "r²SCAN": 377, "LAK": 475, "HSE06": 2567}, "run_times": ["r²SCAN ground state, with core levels and field gradients, in VASP, 2 runs (167 to 168 atoms): 543 to 796 s each on 16 vCPUs (AMD EPYC, Intel Xeon).", "single points with a core hole in r²SCAN, then LAK, then HSE06, in VASP, 3 runs (167 atoms): 2,582 to 5,418 s each on 16 vCPUs (AMD EPYC).", "LAK ground state, with core levels and field gradients, in VASP (167 atoms): 844 s on 16 vCPUs (AMD EPYC).", "HSE06 ground state, with core levels and field gradients, in VASP (167 atoms): 2,534 s on 16 vCPUs (Intel Xeon)."]}